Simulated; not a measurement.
{"formula": "VCrPd6", "space_group": "P4/mmm", "property": "Bader charges", "method": {"name": "r²SCAN, with Bader's analysis of the density", "program": "our DFT code", "known_error": "In our tests on over 100 crystals, our DFT code's and VASP's mean charges of an element differed by 0.01 e in the median, and by about 0.3 e at most, in perchlorates, where our DFT code's match a calculation with all the electrons."}, "notes": ["A Bader charge is not an oxidation state: in a salt it's usually smaller, and in an alloy it also counts how the atoms share the space.", "Our own script averages the atoms' charges, and gives any maximum of the density on a bond between two like atoms of a non-metal or metalloid to those atoms.", "Electrons between the atoms, as in an electride, count as an atom's unless the density has a maximum there.", "The remaining notes are on the crystal's structure and ground state.", "r²SCAN can give a metal moments that are too large, or that the real one lacks, and can choose the wrong order."], "structure": {"cell": {"a": 3.877, "c": 7.812}, "sites": [["V", "1a", 0, 0, 0], ["Cr", "1b", 0, 0, 0.5], ["Pd", "1c", 0.5, 0.5, 0], ["Pd", "1d", 0.5, 0.5, 0.5], ["Pd", "4i", 0, 0.5, 0.2455]], "relaxed_in": "r²SCAN", "starting_structure": "a calculated one from the Alexandria database"}, "values": {"mean_charges_e": {"V": 1.29, "Cr": 0.99, "Pd": -0.38}, "mean_basin_volumes_Å3": {"V": 10.1, "Cr": 10.9, "Pd": 16.1}}, "ground_state": {"method": "r²SCAN", "program": "our DFT code", "energy_above_hull_meV_per_atom": 0, "magnetic_order": "antiferromagnetic"}, "run_times": {"this_property": ["Our DFT code, r²SCAN single point with Bader charges (16 atoms, 392 k-points, spin-polarised): 37 s on 16 vCPUs (AMD EPYC)."]}}